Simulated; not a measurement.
{"formula": "Mg5Pd2Zn5", "space_group": "Immm", "property": "electric field gradients and quadrupole couplings", "method": {"name": "r²SCAN", "program": "our DFT code", "known_error": "In our tests on 74 crystals, 83 quadrupole couplings of various elements lay typically 10% from the measured ones, and within 25% four times in five, though small ones can be far off."}, "notes": ["The gradients are for atoms at rest. Vzz is the tensor's principal value of largest size. A coupling is the size of eQVzz/h, for the isotope's tabulated quadrupole moment Q (Stone, IAEA, INDC(NDS)-0833, 2021). A site's number counts its element's sites in the structure's order.", "The gradient at Pd is what is left of large parts that cancel. In our repeats of gradients over 0.3 × 10²¹ V/m² that passed our other checks, our DFT code's and VASP's sizes differed by over a quarter at 3 of 36 sites of Pd and 12 of 55 of Pt."], "caution": "Some of these results are doubtful; see the notes after them.", "structure": {"cell": {"a": 4.343, "b": 8.643, "c": 11.039}, "sites": [["Mg", "2a", 0, 0, 0], ["Mg", "8l", 0, 0.3058, 0.1499], ["Pd", "4j", 0.5, 0, 0.154], ["Zn", "2c", 0.5, 0.5, 0], ["Zn", "4h", 0, 0.28, 0.5], ["Zn", "4i", 0, 0, 0.2705]], "relaxed_in": "r²SCAN", "starting_structure": "a calculated one from the Alexandria database"}, "values": {"sites": {"Mg1": {"Vzz_1e21_V_per_m2": -1.37, "asymmetry": 0.82, "isotope": "25Mg", "quadrupole_coupling_size_MHz": 6.59, "highest_NQR_line_MHz": 1.8}, "Mg2": {"Vzz_1e21_V_per_m2": -1.38, "asymmetry": 0.55, "isotope": "25Mg", "quadrupole_coupling_size_MHz": 6.64, "highest_NQR_line_MHz": 1.89}, "Pd": {"Vzz_1e21_V_per_m2": 0.77, "asymmetry": 0.53, "isotope": "105Pd", "quadrupole_coupling_size_MHz": 12.3, "highest_NQR_line_MHz": 3.51}, "Zn1": {"Vzz_1e21_V_per_m2": 6.03, "asymmetry": 0.48, "Vzz_axis": "along a", "isotope": "67Zn", "quadrupole_coupling_size_MHz": 17.8, "highest_NQR_line_MHz": 5.12}, "Zn2": {"Vzz_1e21_V_per_m2": -4.24, "asymmetry": 0.07, "Vzz_axis": "along b (towards a neighbouring Zn)", "isotope": "67Zn", "quadrupole_coupling_size_MHz": 12.5, "highest_NQR_line_MHz": 3.75}, "Zn3": {"Vzz_1e21_V_per_m2": 6.5, "asymmetry": 0.63, "Vzz_axis": "along b", "isotope": "67Zn", "quadrupole_coupling_size_MHz": 19.2, "highest_NQR_line_MHz": 5.39}}}, "ground_state": {"method": "r²SCAN", "program": "our DFT code", "energy_above_hull_meV_per_atom": 83, "magnetic_order": "none"}, "notes_on_the_results": {"notes": ["At Mg1, Mg2 and Pd, a coarser mesh of k-points may change the gradient by up to a quarter, or by 0.04 × 10²¹ V/m² where it is small.", "Where the asymmetry is near 1, Vzz's sign and axis say little.", "The remaining notes are on the crystal's structure and ground state.", "The crystal's relaxation moved far from the starting structure.", "The crystal's relaxation began in space group C2/m with 12 atoms in the primitive cell, and ended within 0.03 Å of the higher symmetry of space group Immm."]}, "run_times": {"this_property": ["Our DFT code, r²SCAN single point with electric field gradients, 2 runs (12 atoms): 16 s (480 k-points) and 23 s (1,080 k-points) on 16 vCPUs."]}}